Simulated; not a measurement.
{"formula": "WMo4Si3", "space_group": "I4/mcm", "property": "optical response and colour of a metal", "method": {"name": "r²SCAN", "program": "dft", "known_error": "In our tests on 21 metals, its reflectance near 633 nm missed the measured one by 4 percentage points in the median, but by 19 to 28 in copper, TiN and AuAl₂, and in an earlier test by 38 in VN."}, "notes": ["The spectrum is that of independent particles, without local fields or spin–orbit coupling. The free electrons' damping isn't calculated, but taken as 0.1 eV. The transitions between bands are smeared by 0.1 eV, and their lifetimes, which would smooth peaks and dips, are left out.", "A reflectance is a flat surface's at normal incidence, and the colour is that of its mirror reflection in daylight. They and ε are means over polarisations. The film is free-standing and has that mean ε, and the sunlight is AM1.5G. The sphere is far smaller than the wavelength, and a value for a range is a mean over photon energy. The dip is the lowest clear local minimum from 390 to 750 nm, and its place is only rough.", "The lowest plasmon is taken as the first energy at which ε₁ rises through zero with an ε₂ under 2, or under 5 if that zero is sharp. The strongest peak of energy loss can lie far higher. Over 8 eV ε₁ often grazes zero, so the plasmon can be many eV wide, and another zero could have counted. Its energy hasn't been tested against measurement."], "values": {"unscreened_plasma_energy_of_free_electrons_eV": 3.41, "least_unscreened_plasma_energy_over_polarisations_eV": 3.17, "polarisation_of_plasmon_and_onset": "across c", "lowest_plasmon_eV": 22.32, "interband_onset_eV": null, "reflectance_percent": {"450 nm": 57, "550 nm": 51, "633 nm": 53, "650 nm": 55}, "permittivity_at_633_nm": {"ε1": 0.88, "ε2": 20}, "dip_in_reflectance": {"wavelength_nm": 580, "reflectance_percent": 50}, "interband_ε2": {"0.5 eV": 96, "0.75 eV": 69, "1 eV": 64, "1.25 eV": 42, "1.5 eV": 31, "2 eV": 20, "3 eV": 19, "5 eV": 12}, "colour_CIELAB": {"L*": 77, "a*": 2, "b*": -4, "C*": 5}, "sunlight_absorbed_by_an_opaque_piece_percent": 39, "daylight_through_a_10_nm_film_percent": 21, "width_of_hyperbolic_range_eV": 0.0, "absorption_of_a_small_sphere_in_water_um2_per_um3": {"400 to 700 nm": 11, "700 to 1350 nm": 4.0}, "mean_interband_ε2_from_800_to_2500_nm": 58}, "structure": {"cell": {"a": 9.62, "c": 4.933}, "sites": [["W", "4b", 0, 0.5, 0.25], ["Mo", "16k", 0.0761, 0.2241, 0], ["Si", "4a", 0, 0, 0.25], ["Si", "8h", 0.1678, 0.6678, 0]], "relaxed_in": "r²SCAN", "starting_structure": "a guess, made by putting other elements into another crystal's structure, and relaxing or resizing it with learned potentials"}, "ground_state": {"method": "r²SCAN", "program": "dft", "energy_above_hull_meV_per_atom": 4, "magnetic_order": "none"}, "notes_on_the_results": {"notes": ["The free electrons' plasma energy is 3.41 eV (3.5 across c and 3.2 along c). The plasmon is given for light polarised across c, where the crystal conducts best. That polarisation's ε₁ first rises through zero at 0.68 eV, but with an ε₂ of 83 that is too damped to count as a plasmon. The lowest zero that is sharp, or has little loss, is the plasmon at 22.32 eV.", "Up to 8 eV, the mean ε₂ of the transitions between bands has local peaks of 26 at 2.6 eV and 11 at 7.1 eV. For light polarised across c, the ε₂ of the transitions between bands is already over 1 at 0.3 eV, the lowest energy that is looked at, so no onset is given. A clear window, in which it stays under 1 just above the plasmon, is looked for only where the plasmon lies under 5 eV.", "At 633 nm, depending on the polarisation, it reflects 52% across c and 55% along c, a contrast of 3 points.", "The absorption of a small sphere of it in water has no strong, clear peak between 0.5 and 5 eV, but rises to 41 μm² per μm³ by 5 eV. The sphere's plasmon needs ε₁ near −3.5 and a small ε₂.", "From 4.68 eV to 6.32 eV, ε₁ is negative for one polarisation and positive for another, and that is the widest of several such stretches. But to count as hyperbolic it has to be larger in size than ε₂ in both, and no such range is 0.05 eV wide. Within that stretch it comes nearest at 5.00 eV, where ε is −1.8 + 12i across c and 2.8 + 11i along c."]}, "run_times": {"this_property": ["r²SCAN single point with independent-particle optics (16 atoms, 320 k-points, 80-point k-mesh for the optics, 205 bands, k·p interpolation between the k-points): 1.8 min on 4 vCPUs (AMD EPYC)."]}}